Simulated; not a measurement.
{"series": "Core levels after a step on amorphous Ta₂O₅ with 4.7 OH per nm²: TaCl₅ loses one Cl after another, the first as it arrives from the gas", "what_changes": "the number of ligands already lost", "about": "These values are gathered from the members' own records, and the series may have further members that aren't given here. A pair of members is compared in the methods that have both. The methods disagree on it if two put it in opposite orders, each by more than any stated margin, and it's otherwise too close to tell if one is within that margin. Signs are counted likewise. A percentage is null where the mean size is within the margin. Agreement between methods doesn't show that they're right.", "quantities": [{"quantity": "Ta 4f7/2 binding energy from the clean face's vacuum level, in eV", "methods_and_checks": ["Plane-wave PAW DFT in VASP 6.6.1, as the difference of total energies with and without a core hole, corrected on a surface for the hole's periodic images. Each functional takes the same structure, which r²SCAN+rVV10 in our DFT code relaxed, mostly from a learned potential's proposal. Each element's binding energies are tied to one measured line, so the functionals' agreement on their size shows little, and it's their changes between members that test them. The runs have a frozen core, and on our test molecules r²SCAN's 2p shifts of Al, Si, P and S were on average 6 to 7% larger than all-electron PySCF's, by up to 0.6 eV, and some metals' were off by as large a share or more. A small shift whose initial- and final-state parts nearly cancel can be off by a larger one. A member with unlike atoms of an element gives the sort that its note names. Unless the quantity names an element, that atom can be of another element from one member to the next, as the one that binds comes first. Outside metals each face has its own zero, its vacuum level, so a change of binding energy between faces includes that of their potentials, and spectra wouldn't show it as it stands. Members can differ in their site and coverage, and their own records have the known errors."], "members": [{"member": "0", "note": "4f7/2 of Ta in Cl4Ta, bonded to 4 Cl, and to O of the surface; its own record has a doubt; its sort is unchecked against measurements", "r²SCAN": 31.39, "HSE06": 31.42, "PBEsol": 30.78}, {"member": "1", "note": "4f7/2 of Ta in Cl3Ta, bonded to 3 Cl, and to 3 O of the surface; its sort is unchecked against measurements", "r²SCAN": 30.65, "HSE06": 30.7, "PBEsol": 30.07}], "agreement": {"margin": 0.1, "all methods": {"on_each_member's_sign": {"agree": 2, "disagree": 0}, "on_each_pair's_order": {"agree": 1, "disagree": 0}}, "HSE06 against r²SCAN": {"on_each_member's_sign": {"agree": 2, "disagree": 0}, "on_each_pair's_order": {"agree": 1, "disagree": 0}, "mean_difference": 0.04, "mean_absolute_difference_as_percent_of_the_mean_size": 0.1, "mean_absolute_difference_in_changes_between_members_as_percent_of_their_mean_size": 2.7}, "PBEsol against r²SCAN": {"on_each_member's_sign": {"agree": 2, "disagree": 0}, "on_each_pair's_order": {"agree": 1, "disagree": 0}, "mean_difference": -0.595, "mean_absolute_difference_as_percent_of_the_mean_size": 1.9, "mean_absolute_difference_in_changes_between_members_as_percent_of_their_mean_size": 4.1}}}, {"quantity": "Cl 2p3/2 binding energy from the clean face's vacuum level, in eV", "methods_and_checks": ["Plane-wave PAW DFT in VASP 6.6.1, as the difference of total energies with and without a core hole, corrected on a surface for the hole's periodic images. Each functional takes the same structure, which r²SCAN+rVV10 in our DFT code relaxed, mostly from a learned potential's proposal. Each element's binding energies are tied to one measured line, so the functionals' agreement on their size shows little, and it's their changes between members that test them. The runs have a frozen core, and on our test molecules r²SCAN's 2p shifts of Al, Si, P and S were on average 6 to 7% larger than all-electron PySCF's, by up to 0.6 eV, and some metals' were off by as large a share or more. A small shift whose initial- and final-state parts nearly cancel can be off by a larger one. A member with unlike atoms of an element gives the sort that its note names. Unless the quantity names an element, that atom can be of another element from one member to the next, as the one that binds comes first. Outside metals each face has its own zero, its vacuum level, so a change of binding energy between faces includes that of their potentials, and spectra wouldn't show it as it stands. Members can differ in their site and coverage, and their own records have the known errors."], "members": [{"member": "0", "note": "2p3/2 of Cl in Cl4Ta, bonded to Ta; its own record has a doubt; its sort is unchecked against measurements", "r²SCAN": 203.67, "HSE06": 203.73, "PBEsol": 203.66}, {"member": "1", "note": "2p3/2 of Cl in Cl3Ta, bonded to Ta; its sort is unchecked against measurements", "r²SCAN": 202.58, "HSE06": 202.6, "PBEsol": 202.61}], "agreement": {"margin": 0.1, "all methods": {"on_each_member's_sign": {"agree": 2, "disagree": 0}, "on_each_pair's_order": {"agree": 1, "disagree": 0}}, "HSE06 against r²SCAN": {"on_each_member's_sign": {"agree": 2, "disagree": 0}, "on_each_pair's_order": {"agree": 1, "disagree": 0}, "mean_difference": 0.04, "mean_absolute_difference_as_percent_of_the_mean_size": 0.0, "mean_absolute_difference_in_changes_between_members_as_percent_of_their_mean_size": 3.7}, "PBEsol against r²SCAN": {"on_each_member's_sign": {"agree": 2, "disagree": 0}, "on_each_pair's_order": {"agree": 1, "disagree": 0}, "mean_difference": 0.01, "mean_absolute_difference_as_percent_of_the_mean_size": 0.0, "mean_absolute_difference_in_changes_between_members_as_percent_of_their_mean_size": 3.7}}}, {"quantity": "shift from the substrate's own line, of a surface atom that the species has changed, in eV", "methods_and_checks": ["Plane-wave PAW DFT in VASP 6.6.1, as the difference of total energies with and without a core hole, corrected on a surface for the hole's periodic images. Each functional takes the same structure, which r²SCAN+rVV10 in our DFT code relaxed, mostly from a learned potential's proposal. Each element's binding energies are tied to one measured line, so the functionals' agreement on their size shows little, and it's their changes between members that test them. The runs have a frozen core, and on our test molecules r²SCAN's 2p shifts of Al, Si, P and S were on average 6 to 7% larger than all-electron PySCF's, by up to 0.6 eV, and some metals' were off by as large a share or more. A small shift whose initial- and final-state parts nearly cancel can be off by a larger one. A member with unlike atoms of an element gives the sort that its note names. Unless the quantity names an element, that atom can be of another element from one member to the next, as the one that binds comes first. Outside metals each face has its own zero, its vacuum level, so a change of binding energy between faces includes that of their potentials, and spectra wouldn't show it as it stands. Members can differ in their site and coverage, and their own records have the known errors."], "members": [{"member": "0", "note": "1s of surface O bonded to Ta, and to Ta of the species; its own record has a doubt; its sort is unchecked against measurements", "r²SCAN": 0.72, "HSE06": 0.67, "PBEsol": 0.65}, {"member": "1", "note": "1s of surface O bonded to Ta, and to Ta of the species; its sort is unchecked against measurements", "r²SCAN": -0.59, "HSE06": -0.64, "PBEsol": -0.6}], "agreement": {"margin": 0.1, "all methods": {"on_each_member's_sign": {"agree": 2, "disagree": 0}, "on_each_pair's_order": {"agree": 1, "disagree": 0}}, "HSE06 against r²SCAN": {"on_each_member's_sign": {"agree": 2, "disagree": 0}, "on_each_pair's_order": {"agree": 1, "disagree": 0}, "mean_difference": -0.05, "mean_absolute_difference_as_percent_of_the_mean_size": 7.6, "mean_absolute_difference_in_changes_between_members_as_percent_of_their_mean_size": 0.0}, "PBEsol against r²SCAN": {"on_each_member's_sign": {"agree": 2, "disagree": 0}, "on_each_pair's_order": {"agree": 1, "disagree": 0}, "mean_difference": -0.04, "mean_absolute_difference_as_percent_of_the_mean_size": 6.1, "mean_absolute_difference_in_changes_between_members_as_percent_of_their_mean_size": 4.6}}}]}